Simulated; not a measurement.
{"formula": "CsK2Sn2Br7", "space_group": "Imm2", "property": "relaxed structure and formation energy", "method": {"name": "r²SCAN+rVV10", "program": "dft"}, "notes": ["The values with spin–orbit coupling rest on a further run, with no atom moved. All the others leave it out.", "The hull is built from a list of measured and predicted phases of these elements, in the same method. Most of those were relaxed by a learned potential and then loosely by DFT, which in a few left the potential's cell as it was.", "A label such as Br1 counts that element's sites, in the structure's order.", "The formation energy is relative to bcc Cs, bcc K, grey Sn and solid Br₂.", "Our list of phases has no other structure of this formula, so none was compared.", "The gap of a halide in r²SCAN+rVV10 is typically 25 to 35% too narrow, by our tests.", "With spin–orbit coupling a gap in r²SCAN+rVV10 is usually too narrow, so it needn't be nearer the real one than the gap without."], "caution": "Some of these results are doubtful; see the notes after them.", "values": {"formation_energy_eV_per_atom": -1.398, "energy_above_hull_meV_per_atom": 49, "cohesive_energy_eV_per_atom": 3.06, "band_gap_eV": 1.94, "gap_is_direct": true, "least_direct_gap_eV": 1.94, "density_g_per_cm3": 3.76, "volume_Å3_per_atom": 37.07, "magnetic_order": "none", "formation_energy_with_spin_orbit_eV_per_atom": -1.391, "band_gap_with_spin_orbit_eV": 1.83, "least_direct_gap_with_spin_orbit_eV": 1.83, "dimensions_of_bonding": 3, "is_polar": true, "nearest_neighbours_Å": {"Sn–Br": 2.67, "K–Br": 3.05, "Cs–Br": 3.88}, "neighbours": {"Cs": "10 Br at 3.88 to 4.14 Å [2 more Br at 4.83 Å]", "K": "6 Br at 3.05 to 3.36 Å [KBr₆ octahedron, uneven bonds, angles 79 to 109°]", "Sn": "5 Br at 2.67 to 3.04 Å [SnBr₅ square pyramid]", "Br1": "2 Sn at 2.83 Å (155° apart) and 2 Cs at 3.98 Å", "Br2": "2 Sn at 3.04 Å (176° apart), 1 K at 3.36 Å and 2 Cs at 4.12 and 4.14 Å", "Br3": "1 Sn at 3.03 Å and 4 K (2 at 3.05, 1 at 3.15 and 1 at 3.19 Å)", "Br4": "1 Sn at 2.67 Å, 1 K at 3.32 Å and 2 Cs at 3.88 Å"}, "shortest_distances_of_other_pairs_Å": {"K–Sn": 3.99}, "lowest_mixture_of_other_formulas": [{"formula": "CsSn2Br5", "space_group": "I4/mcm", "share_of_atoms": 0.667, "formation_energy_eV_per_atom": -1.18, "structure_is_from": "the Materials Project"}, {"formula": "KBr", "space_group": "Fm-3m", "share_of_atoms": 0.333, "formation_energy_eV_per_atom": -1.979, "structure_is_from": "the Materials Project"}], "energy_above_that_mixture_meV_per_atom": 49}, "structure": {"cell": {"a": 6.079, "b": 23.143, "c": 6.325}, "sites": [["Cs", "2a", 0, 0, 0], ["K", "4d", 0, 0.2593, 0.5526], ["Sn", "4d", 0, 0.3805, 1.0008], ["Br", "2b", 0, 0.5, 0.9056], ["Br", "4d", 0, 0.1147, 0.5027], ["Br", "4d", 0, 0.2503, 1.0558], ["Br", "4d", 0, 0.3982, 0.418]], "relaxed_in": "r²SCAN+rVV10", "before_relaxation": {"source": "a calculated one from the Alexandria database", "space_group": "Imm2", "cell": {"a": 5.984, "b": 25.846, "c": 6.498}, "sites": [["Cs", "2a", 0, 0, 0], ["K", "4d", 0, 0.2718, 0.4606], ["Sn", "4d", 0, 0.3889, 0.9515], ["Br", "2b", 0, 0.5, 0.8747], ["Br", "4d", 0, 0.1153, 0.417], ["Br", "4d", 0, 0.2713, 0.9629], ["Br", "4d", 0, 0.3992, 0.3718]]}}, "notes_on_the_results": {"notes": ["DFT reaches this structure both by itself and after a learned potential has taken the relaxation's first steps. No distortion of lower symmetry was looked for, except any that an order of spins or orbitals brings, so the crystal may be unstable against one.", "The crystal's relaxation moved far from the starting structure.", "Through its 5 Br, Sn shares corners with 3 Sn (Sn–Br–Sn 155 to 176°). That count leaves out Cs and K.", "No moments survive from a start with parallel spins.", "The band gap is direct, at the zone-boundary point k = (0.5, 0.5, 0.5). The valence bands are as high at the zone-boundary point k = (0.5, 0, 0.5), to within 0.01 eV. Here k is in the reciprocal axes of the conventional cell."], "on_the_method": {"known_error": "On compounds with a large volume per atom in our tests, it missed measured formation enthalpies by 0.06 eV per atom and volumes by 1.7% on average. Its competing phases and elements may have used any of our builds. Put on one zero, their energies agreed within 0.13 meV per atom in nine of ten, but about one magnetic run in fifty ended in another state."}}, "run_times": {"relaxation_and_ground_state": ["The learned potential PET-MAD, first guess at the structure, which DFT may not use (12 atoms): 13 s on 4 vCPUs (AMD EPYC).", "r²SCAN+rVV10 single point, 3 runs (12 atoms): from 7 s (24 k-points) to 28 s (25 k-points, spin-polarised) on 4 vCPUs, summing to 48 s.", "r²SCAN+rVV10 relaxation, 3 runs (12 atoms): from 12 s (120 k-points, 2 steps) to 17 s (25 k-points, 11 steps) on 16 vCPUs (Intel Xeon), summing to 44 s.", "r²SCAN+rVV10 relaxation, 2 runs (12 atoms): 20 s (15 k-points, 10 steps) and 56 s (24 k-points, 7 steps) on 4 vCPUs.", "r²SCAN+rVV10 single point with band energies, 3 runs (12 atoms, 24 k-points): from 9 s (bands at 27 k-points) to 17 s (bands at 61 k-points) on 16 vCPUs (Intel Xeon), summing to 36 s.", "r²SCAN+rVV10 single point with band energies (12 atoms, 24 k-points, bands at 15 k-points): 23 s on 4 vCPUs (Intel Xeon).", "r²SCAN+rVV10+SOC single point with band energies, 2 runs (12 atoms, 24 k-points): 14 s (bands at 10 k-points) and 27 s (with a search for the band edges over many further k-points) on 16 vCPUs.", "Together these used 43 vCPU-minutes."]}}